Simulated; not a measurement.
{"formula": "Mg2Pt5Sn", "space_group": "Pbam", "property": "optical response and colour of a metal", "method": {"name": "r²SCAN", "program": "dft", "known_error": "In our tests on 21 metals, its reflectance near 633 nm missed the measured one by 4 percentage points in the median, but by 19 to 28 in copper, TiN and AuAl₂, and in an earlier test by 38 in VN."}, "notes": ["The spectrum is that of independent particles, without local fields or spin–orbit coupling. The free electrons' damping isn't calculated, but taken as 0.1 eV. The transitions between bands are smeared by 0.1 eV, and their lifetimes, which would smooth peaks and dips, are left out.", "A reflectance is a flat surface's at normal incidence, and the colour is that of its mirror reflection in daylight. They and ε are means over polarisations. The film is free-standing and has that mean ε, and the sunlight is AM1.5G. The sphere is far smaller than the wavelength, and a value for a range is a mean over photon energy.", "The lowest plasmon is taken as the first energy at which ε₁ rises through zero with an ε₂ under 2, or under 5 if that zero is sharp."], "values": {"unscreened_plasma_energy_of_free_electrons_eV": 2.75, "least_unscreened_plasma_energy_over_polarisations_eV": 2.69, "polarisation_of_plasmon_and_onset": "none, as they are those of the mean ε", "lowest_plasmon_eV": null, "interband_onset_eV": null, "reflectance_percent": {"450 nm": 61, "550 nm": 68, "633 nm": 70, "650 nm": 70}, "permittivity_at_633_nm": {"ε1": -14, "ε2": 36}, "interband_ε2": {"0.5 eV": 31, "0.75 eV": 33, "1 eV": 46, "1.25 eV": 54, "1.5 eV": 55, "2 eV": 34, "3 eV": 12, "5 eV": 6.4}, "plasmonic_quality_−ε1/ε2_at_633_nm": 0.39, "colour_CIELAB": {"L*": 86, "a*": 0, "b*": 6, "C*": 6}, "sunlight_absorbed_by_an_opaque_piece_percent": 35, "daylight_through_a_10_nm_film_percent": 16, "width_of_hyperbolic_range_eV": 0.0, "absorption_of_a_small_sphere_in_water_um2_per_um3": {"400 to 700 nm": 14, "700 to 1350 nm": 2.3}, "mean_interband_ε2_from_800_to_2500_nm": 45}, "structure": {"cell": {"a": 5.607, "b": 11.052, "c": 4.087}, "sites": [["Mg", "4g", 0.197, 0.1399, 0], ["Pt", "2b", 0, 0, 0.5], ["Pt", "4g", 0.2192, 0.3841, 0], ["Pt", "4h", 0.0435, 0.7462, 0.5], ["Sn", "2d", 0, 0.5, 0.5]], "relaxed_in": "r²SCAN", "starting_structure": "a calculated one from the Alexandria database"}, "ground_state": {"method": "r²SCAN", "program": "dft", "energy_above_hull_meV_per_atom": 0, "magnetic_order": "none"}, "notes_on_the_results": {"notes": ["The free electrons' plasma energy is 2.75 eV (2.7 along a, 2.9 along b and 2.7 along c). The mean ε₁ first rises through zero at 0.34 eV, but with an ε₂ of 44 that is too damped to count as a plasmon. The mean ε has no plasmon up to 24 eV.", "Up to 8 eV, the mean ε₂ of the transitions between bands has a local peak of 55 at 1.4 eV. It is already over 1 at 0.3 eV, the lowest energy that is looked at, so no onset is given.", "At 633 nm, depending on the polarisation, it reflects 68% along a, 72% along b and 70% along c, a contrast of 4 points.", "The absorption of a small sphere of it in water has no strong, clear peak between 0.5 and 5 eV, but rises to 70 μm² per μm³ by 5 eV. The sphere's plasmon needs ε₁ near −3.5 and a small ε₂.", "From 5.18 eV to 6.37 eV, ε₁ is negative for one polarisation and positive for another, and that is the widest of several such stretches. But to count as hyperbolic it has to be larger in size than ε₂ in both, and no such range is 0.05 eV wide. Within that stretch it comes nearest at 5.52 eV, where ε is −0.57 + 5.8i along a, −0.32 + 5.6i along b and 0.64 + 6.4i along c."]}, "run_times": {"this_property": ["r²SCAN single point with independent-particle optics (16 atoms, 240 k-points, 120-point k-mesh for the optics, 253 bands, k·p interpolation between the k-points): 4.3 min on 4 vCPUs (Intel Xeon)."]}}